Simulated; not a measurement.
{"material": "amorphous SiO₂/largely crystalline HfO₂ with an oxide layer of 50% Ba and 50% Rb", "family": "dipole layers between amorphous silica and largely crystalline hafnia", "design": {"dopant": "Ba", "codopant": "Rb", "share": 50}, "added_cations_1e14_per_cm2": {"Ba": 3.63, "Rb": 3.63}, "method": "Learned potentials made this structure. NEP89 quenched the two films, and PET-MAD relaxed them, and then, with every mass set to 25 u, melted the middle of the stack at 5000 K, held it at 3200 K for 4.5 ps, cooled it to 1400 K in 9 ps and then to 100 K, and relaxed it. r²SCAN at 500 eV (PAW, Γ point, dipole correction) then relaxed it for up to 12 steps, towards 0.12 eV/Å. Atoms tagged 0 stayed where the potentials put them, and those tagged 2 moved as one body. The undoped stacks' and crystalline oxides' values were calculated beforehand in the DFT code, with the same PAW files. A threshold shift is the vacuum step of a blank, which is the same stack with a layer of HfO₂, less this stack's.", "check_against_measurements": "This method missed its check: for six elements, differences between mean shifts were 0.32 V off, where 0.25 was allowed and predicting no change gives 0.44. That supports a large change's direction, and not its size. The other quantities are unchecked. No measured shift was compared for Ba. No measured shift was compared for Rb.", "limits": "There is no silicon channel, gate metal or fixed charge, and the layer was put at the interface by hand. The potentials have no explicit long-range electrostatics. PET-MAD's energies favour large dipoles more than r²SCAN's do, so it probably exaggerates differences between layers. The slab's free faces can set its gap. The melt's height is fixed by an assumed volume for each oxide, which the added thickness mostly repeats.", "note": "This is one small glass. Its step scatters from glass to glass by 0.6 to 1.2 V, depending on the layer, so only the mean of many is a prediction. A state's shares are as the DFT code divides it among the atoms, and another division would give other shares.", "zero_of_the_shifts": "The blank only adds HfO₂ to HfO₂, which should shift nothing, yet its vacuum step lies 0.26 ± 0.05 V from that of the stack with no layer, for an unknown cause. So the zero of these shifts is unsure by about that much, and those from the blank were mostly more negative than the measured ones.", "threshold_shift_of_all_cells_V": {"mean": -1.64, "standard_error": 0.106, "cells": 126, "mean_from_the_stack_with_no_layer": -1.378}, "r2SCAN": {"vacuum_step_hafnia_less_silica_eV": 0.387, "slab_gap_eV": 3.358, "highest_filled_state_shares": {"O": 0.95, "Si": 0.0, "Hf": 0.04, "Rb": 0.0, "Ba": 0.0}, "lowest_empty_state_shares": {"O": 0.59, "Si": 0.12, "Hf": 0.01, "Rb": 0.18, "Ba": 0.09}, "threshold_shift_V": -1.756, "largest_force_left_eV_per_angstrom": 0.081, "dopants": {"Ba": {"effective_coordination_number": 5.69, "oxygen_bond_angstrom": 2.702, "share_of_its_oxygens_on_Si": 0.62, "share_of_its_oxygens_on_Hf": 0.48}, "Rb": {"effective_coordination_number": 3.92, "oxygen_bond_angstrom": 2.851, "share_of_its_oxygens_on_Si": 0.67, "share_of_its_oxygens_on_Hf": 0.39}}, "Si_O_Si_bridges": 44, "oxygens_on_one_Si": 8, "O_O_bonds": 0}, "structure_from_the_learned_potentials": {"cell_angstrom": [10.5, 10.5, 30.0], "elements": "O O Si O O O O Si Si O O Si O O O Si O O Si Si Si O O Si O O O Si O O Si Si O O O O O Si Si O O O Si Si O O Si O O Si O O O O O O O O O Si O Si Si O O O O Si Si O O Si Hf O O O Hf Hf O O O Hf O Hf O Hf Hf O O Hf Hf O O O O Hf O O O O Hf Hf O Hf Hf O O O O O O O O O Hf Hf Hf Hf O O O O O Hf O O Hf O O O O Hf O O O Hf Hf O O O Hf O O O Rb Rb O O Ba O O Ba O Rb Rb Ba O Ba", "tags": "10001011101011000110110111110011001110110101000100010101111001010000100011221212111121222222212221121212211211221112122212211111111212221122122111111111111111", "positions_angstrom": [[8.96, 1.525, 11.159], [0.514, 7.755, 8.156], [7.578, 5.099, 6.194], [5.448, 2.96, 7.548], [1.008, 1.73, 10.315], [6.96, 9.418, 5.977], [5.259, 10.354, 15.653], [7.378, 4.196, 12.77], [3.523, 0.037, 9.513], [1.35, 4.02, 5.61], [0.414, 0.148, 12.237], [0.034, 3.964, 6.594], [9.715, 3.458, 9.707], [6.762, 1.456, 17.141], [3.249, 5.728, 5.84], [6.077, 6.374, 8.448], [7.47, 6.648, 5.62], [9.849, 6.09, 9.912], [9.915, 1.867, 9.943], [3.808, 7.034, 6.604], [7.632, 1.24, 12.008], [7.274, 2.557, 12.857], [5.039, 7.69, 5.775], [8.903, 9.979, 14.34], [0.9, 4.712, 11.434], [7.457, 9.047, 10.283], [6.435, 0.828, 10.998], [4.996, 5.001, 10.843], [6.71, 7.757, 7.881], [0.316, 5.029, 7.786], [6.465, 10.155, 9.792], [1.677, 0.958, 11.578], [4.504, 6.445, 7.978], [2.979, 3.756, 7.681], [7.537, 4.79, 14.215], [2.959, 0.157, 11.061], [8.65, 4.696, 11.808], [4.164, 3.02, 8.505], [9.883, 4.67, 10.777], [10.381, 0.214, 14.676], [4.05, 3.232, 5.357], [1.979, 6.137, 9.551], [5.555, 2.891, 5.942], [0.392, 1.286, 13.547], [9.461, 0.794, 8.788], [3.743, 1.508, 8.914], [9.966, 0.881, 7.259], [4.866, 9.67, 9.725], [0.534, 10.145, 6.946], [2.902, 4.169, 6.09], [2.411, 9.718, 8.685], [5.905, 6.113, 10.038], [6.595, 4.036, 5.43], [8.106, 0.048, 13.013], [0.008, 2.388, 6.982], [8.05, 10.473, 15.594], [5.961, 4.6, 12.057], [1.588, 7.212, 12.036], [3.609, 5.576, 11.511], [0.559, 6.25, 8.797], [9.084, 4.483, 6.028], [6.629, 10.441, 16.458], [1.488, 8.949, 7.6], [4.559, 3.795, 9.869], [8.576, 0.774, 6.448], [6.12, 1.372, 5.767], [6.996, 5.216, 7.73], [7.029, 0.372, 6.703], [2.03, 5.969, 11.183], [2.605, 8.134, 6.714], [6.599, 0.377, 8.327], [6.583, 7.89, 6.257], [1.502, 2.02, 19.422], [2.666, 9.028, 21.013], [6.406, 5.507, 24.635], [1.487, 0.259, 22.829], [4.141, 3.654, 20.363], [2.598, 9.006, 23.11], [5.47, 0.25, 18.949], [9.263, 3.757, 22.63], [5.257, 1.954, 20.726], [0.092, 5.436, 18.113], [2.877, 3.447, 18.826], [9.372, 3.588, 20.531], [3.963, 2.009, 24.599], [1.832, 7.316, 20.051], [0.011, 0.256, 24.216], [4.017, 0.26, 22.635], [9.212, 2.009, 24.59], [2.6, 2.009, 23.119], [7.848, 5.506, 23.107], [9.21, 5.512, 24.586], [6.407, 9.002, 24.635], [0.224, 0.593, 18.801], [1.154, 2.007, 24.643], [5.262, 0.253, 24.22], [4.014, 3.756, 22.635], [0.049, 8.599, 20.115], [0.08, 1.942, 20.93], [6.733, 3.754, 22.828], [4.814, 7.118, 20.72], [5.261, 7.254, 24.213], [9.134, 8.437, 14.114], [5.261, 3.755, 24.22], [7.849, 2.006, 23.112], [8.107, 3.58, 18.842], [2.9, 5.738, 20.986], [1.484, 3.757, 22.829], [0.202, 5.923, 20.314], [6.737, 7.222, 19.658], [9.261, 7.256, 22.624], [6.734, 0.255, 22.825], [2.891, 0.62, 18.805], [5.45, 5.224, 20.493], [6.763, 1.928, 19.303], [0.009, 3.757, 24.218], [6.772, 9.25, 19.375], [2.598, 5.508, 23.113], [1.153, 5.509, 24.637], [9.265, 0.26, 22.628], [6.863, 9.054, 17.332], [4.012, 7.254, 22.629], [6.406, 2.003, 24.639], [4.014, 0.199, 20.452], [8.859, 6.42, 18.467], [8.0, 2.142, 20.977], [9.707, 0.064, 20.419], [2.773, 1.98, 21.035], [8.118, 0.275, 19.206], [1.43, 6.874, 18.093], [5.534, 3.472, 18.729], [0.009, 7.256, 24.21], [8.179, 8.99, 20.965], [1.48, 7.257, 22.818], [3.964, 9.005, 24.585], [7.848, 9.006, 23.105], [6.812, 5.212, 18.897], [5.369, 9.112, 20.85], [6.732, 7.256, 22.818], [1.155, 9.004, 24.635], [9.049, 7.132, 20.44], [9.213, 9.007, 24.58], [3.962, 5.509, 24.59], [10.076, 5.088, 16.275], [4.341, 7.659, 16.682], [0.379, 9.208, 17.094], [10.111, 2.619, 13.777], [0.202, 3.582, 18.905], [9.537, 8.383, 11.486], [8.17, 5.332, 20.966], [1.96, 1.712, 13.029], [8.047, 6.757, 15.825], [3.724, 7.482, 19.195], [1.212, 4.89, 14.184], [4.465, 8.531, 12.324], [4.168, 1.944, 16.969], [6.275, 5.676, 17.146], [8.572, 2.952, 15.898]]}, "structure_after_r2SCAN": {"cell_angstrom": [10.5, 10.5, 30.0], "elements": "O O Si O O O O Si Si O O Si O O O Si O O Si Si Si O O Si O O O Si O O Si Si O O O O O Si Si O O O Si Si O O Si O O Si O O O O O O O O O Si O Si Si O O O O Si Si O O Si Hf O O O Hf Hf O O O Hf O Hf O Hf Hf O O Hf Hf O O O O Hf O O O O Hf Hf O Hf Hf O O O O O O O O O Hf Hf Hf Hf O O O O O Hf O O Hf O O O O Hf O O O Hf Hf O O O Hf O O O Rb Rb O O Ba O O Ba O Rb Rb Ba O Ba", "tags": "10001011101011000110110111110011001110110101000100010101111001010000100011221212111121222222212221121212211211221112122212211111111212221122122111111111111111", "positions_angstrom": [[8.863, 1.433, 11.199], [0.514, 7.755, 8.156], [7.578, 5.099, 6.194], [5.448, 2.96, 7.548], [0.902, 1.651, 10.485], [6.96, 9.418, 5.977], [4.928, 9.944, 15.588], [7.332, 4.157, 12.758], [3.484, 0.046, 9.556], [1.35, 4.02, 5.61], [0.23, -0.139, 12.194], [0.034, 3.964, 6.594], [9.645, 3.372, 9.693], [6.252, 0.99, 17.293], [3.249, 5.728, 5.84], [6.077, 6.374, 8.448], [7.47, 6.648, 5.62], [9.815, 6.024, 9.872], [9.844, 1.796, 10.012], [3.808, 7.034, 6.604], [7.53, 1.178, 12.044], [7.146, 2.526, 12.828], [5.039, 7.69, 5.775], [8.487, 9.671, 14.402], [0.868, 4.586, 11.368], [7.417, 9.04, 10.272], [6.346, 0.798, 11.001], [4.958, 5.024, 10.848], [6.71, 7.757, 7.881], [0.316, 5.029, 7.786], [6.416, 10.14, 9.788], [1.521, 0.753, 11.692], [4.504, 6.445, 7.978], [2.979, 3.756, 7.681], [7.558, 4.72, 14.202], [2.885, 0.145, 11.096], [8.639, 4.622, 11.797], [4.164, 3.02, 8.505], [9.853, 4.602, 10.73], [10.079, -0.343, 14.644], [4.05, 3.232, 5.357], [1.942, 6.153, 9.599], [5.555, 2.891, 5.942], [0.104, 0.845, 13.634], [9.461, 0.794, 8.788], [3.743, 1.508, 8.914], [9.966, 0.881, 7.259], [4.824, 9.673, 9.726], [0.534, 10.145, 6.946], [2.902, 4.169, 6.09], [2.411, 9.718, 8.685], [5.898, 6.104, 10.028], [6.595, 4.036, 5.43], [7.84, -0.034, 13.087], [0.008, 2.388, 6.982], [7.675, 10.159, 15.691], [5.932, 4.625, 12.06], [1.368, 7.046, 12.124], [3.555, 5.549, 11.503], [0.559, 6.25, 8.797], [9.084, 4.483, 6.028], [6.218, 10.031, 16.529], [1.488, 8.949, 7.6], [4.561, 3.806, 9.857], [8.576, 0.774, 6.448], [6.12, 1.372, 5.767], [6.996, 5.216, 7.73], [7.029, 0.372, 6.703], [1.963, 5.901, 11.234], [2.605, 8.134, 6.714], [6.599, 0.377, 8.327], [6.583, 7.89, 6.257], [0.914, 1.481, 19.619], [2.116, 8.49, 21.186], [5.822, 4.961, 24.815], [0.903, -0.287, 23.009], [3.572, 3.148, 20.549], [2.014, 8.46, 23.29], [4.889, -0.262, 19.077], [8.68, 3.212, 22.81], [4.679, 1.428, 20.877], [-0.442, 4.922, 18.335], [2.32, 2.896, 19.0], [8.803, 3.044, 20.733], [3.38, 1.463, 24.779], [1.267, 6.791, 20.263], [-0.572, -0.29, 24.396], [3.433, -0.286, 22.815], [8.629, 1.463, 24.77], [2.017, 1.463, 23.299], [7.264, 4.96, 23.287], [8.627, 4.966, 24.766], [5.824, 8.456, 24.815], [-0.36, 0.048, 18.989], [0.571, 1.461, 24.823], [4.679, -0.292, 24.4], [3.431, 3.21, 22.815], [-0.509, 8.071, 20.349], [-0.505, 1.392, 21.12], [6.15, 3.209, 23.008], [4.245, 6.593, 20.888], [4.678, 6.708, 24.393], [8.463, 8.127, 14.069], [4.678, 3.209, 24.4], [7.266, 1.46, 23.292], [7.561, 3.041, 19.031], [2.347, 5.188, 21.15], [0.901, 3.211, 23.009], [-0.346, 5.402, 20.521], [6.081, 6.704, 19.67], [8.678, 6.71, 22.804], [6.15, -0.29, 23.005], [2.314, 0.081, 18.958], [4.898, 4.703, 20.65], [6.208, 1.41, 19.491], [-0.574, 3.211, 24.398], [6.189, 8.736, 19.501], [2.014, 4.963, 23.293], [0.57, 4.964, 24.817], [8.682, -0.285, 22.808], [6.386, 8.644, 17.404], [3.428, 6.708, 22.809], [5.823, 1.457, 24.819], [3.45, -0.333, 20.623], [8.315, 5.88, 18.681], [7.414, 1.618, 21.164], [9.127, -0.49, 20.605], [2.196, 1.434, 21.206], [7.53, -0.248, 19.408], [0.85, 6.39, 18.295], [4.974, 2.967, 18.892], [-0.575, 6.71, 24.39], [7.572, 8.427, 21.114], [0.897, 6.711, 22.998], [3.38, 8.459, 24.765], [7.264, 8.46, 23.285], [6.288, 4.669, 19.047], [4.808, 8.59, 20.989], [6.148, 6.71, 22.998], [0.572, 8.458, 24.815], [8.503, 6.604, 20.645], [8.63, 8.462, 24.76], [3.379, 4.964, 24.77], [9.578, 4.611, 16.488], [3.912, 6.874, 16.891], [0.61, 8.926, 17.302], [9.785, 2.137, 13.952], [-0.345, 3.07, 19.127], [9.327, 8.124, 11.6], [7.584, 4.812, 21.127], [1.704, 1.321, 13.24], [7.675, 6.504, 16.112], [3.147, 6.952, 19.354], [0.303, 4.717, 14.152], [4.814, 9.23, 12.928], [3.644, 1.442, 17.204], [5.984, 4.988, 17.169], [7.932, 2.693, 16.02]]}, "run_times": ["melt and quench of 2 cells with the learned potential PET-MAD, 64 runs (158 atoms): 2,030 to 7,822 s each on 4 vCPUs (AMD EPYC, Intel Xeon).", "r²SCAN relaxation, 126 runs (158 atoms): 132 to 1,208 s each on 16 vCPUs (AMD EPYC, Intel Xeon).", "HSE06 single point, 4 runs (158 atoms): 403 to 913 s each on 16 vCPUs (AMD EPYC, Intel Xeon)."]}